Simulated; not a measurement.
{"formula": "GdRhSi", "space_group": "Pnma", "property": "orbital make-up of the electronic states", "method": {"name": "r²SCAN, with Löwdin's projections of the states", "program": "our DFT code", "known_error": "In our tests on 61 crystals, our DFT code and VASP agreed within 0.05 eV on a centre and 1 point on a share nine times in ten, but another choice of orbitals often changes a share by 10 to 60% of itself, and typically moves a centre by 0.1 eV, or by 0.3 for an early metal's d and 0.7 for a metal's p."}, "notes": ["Our DFT code projects the states on free atoms' orbitals, made orthogonal by Löwdin's method, and our own script averages over energy, so counts and shares are approximate.", "A shell's centre is the mean energy of the middle 80% of its filled states, over all its element's atoms, and its marks are the means around their 10% and 90% points. Its count includes its share of the bonds, so a formally empty shell has one too.", "r²SCAN puts Gd's filled 4f states about 3 eV too high, and its empty ones too low.", "Energies are from the Fermi level, and states are counted down to −12 eV, or −17 for Gd 5d and Si 3p. A shell may have gaps between its marks, so its centre is a mean and needn't be a level. Weight in a distant band can pull a mark far out, and the centre too.", "Densities of states are of both spins, and are converged to about 5%, except beside narrow peaks and in dips. Those at the Fermi level are averaged over about 0.1 eV, so beside a steep edge they take in its tail.", "The rest of the states lies in shells that aren't named, such as most elements' outer s, or in no orbital, as between the atoms. Most metals' empty p shells aren't projected on, so their neighbours' counts and shares take in part of that weight.", "The d shell of Gd is wide enough to take in part of the neighbours' states, so its weight in the filled states and at the Fermi level can be too high.", "These states are calculated without spin–orbit coupling, which would split Gd 4f.", "The remaining notes are on the crystal's structure and ground state.", "r²SCAN can choose the wrong magnetic order in a metal."], "caution": "The crystal's structure or ground state is in some doubt; see the notes after the results.", "structure": {"cell": {"a": 7.032, "b": 4.288, "c": 7.253}, "sites": [["Gd", "4c", 0.0066, 0.25, 0.1841], ["Rh", "4c", 0.3519, 0.25, 0.9293], ["Si", "4c", 0.1988, 0.25, 0.6048]], "relaxed_in": "r²SCAN", "starting_structure": "a calculated one from the Open Quantum Materials Database"}, "values": {"filled_shells": {"Gd 5d": {"electrons_per_atom": 2.2, "centre_eV": -2.64, "lower_mark_eV": -7.0, "upper_mark_eV": -0.4}, "Gd 4f": {"electrons_per_atom": 7.0, "centre_eV": -4.98, "lower_mark_eV": -5.1, "upper_mark_eV": -4.8}, "Rh 4d": {"electrons_per_atom": 8.3, "centre_eV": -2.94, "lower_mark_eV": -4.6, "upper_mark_eV": -1.3}, "Si 3p": {"electrons_per_atom": 2.8, "centre_eV": -3.19, "lower_mark_eV": -5.0, "upper_mark_eV": -0.7}}, "states_at_the_fermi_level_per_eV_per_atom": 0.46, "mean_states_per_eV_per_atom_in_ranges_from_the_fermi_level": {"−1.5 to 0 eV": 0.59, "−0.3 to 0 eV": 0.54, "0 to 0.3 eV": 0.47, "0 to 1.5 eV": 0.53}, "shares_at_the_fermi_level_percent": {"Gd 5d": 38, "Rh 4d": 27, "Si 3p": 23, "Gd 4f": 2, "the rest": 10}, "states_at_the_fermi_level_per_eV_per_atom_of_its_element": {"Gd 5d": 0.52, "Gd 4f": 0.028, "Rh 4d": 0.37, "Si 3p": 0.32}}, "ground_state": {"method": "r²SCAN", "program": "our DFT code", "energy_above_hull_meV_per_atom": 16, "magnetic_order": "antiferromagnetic", "kind_of_order_is_decided_in_this_method": false}, "notes_on_the_results": {"notes": ["Within 1.5 eV of the Fermi level the density of states, per eV and atom and averaged over about 0.1 eV, is highest (0.77) at −0.90 eV. Within 1.5 eV of the Fermi level it is lowest (0.38) at +1.45 eV.", "The remaining notes are on the crystal's structure and ground state.", "Another structure of this formula, one built by analogy with a form of GdCoSi, in space group P4/nmm, lies 7 meV per atom below the crystal.", "The magnetic order is undecided, since the lowest states are too close to rank with confidence."]}, "run_times": {"this_property": ["Our DFT code, r²SCAN single point with density of states (24 atoms, 128 k-points, 735-point k-mesh for the density of states, spin-polarised): 11 min on 16 vCPUs (AMD EPYC)."]}}